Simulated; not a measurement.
{"formula": "CsGdZnTe3", "space_group": "Cmcm", "property": "relaxed structure and ground state", "method": {"name": "revPBE", "program": "dft", "in_general": "The crystal is relaxed with density functional theory in a plane-wave PAW code, using revPBE, a GGA functional, with spin. DFT starts from a learned potential's guess (PET-MAD or PET-OMat) where that lies near the starting structure, and from the starting structure too where the guess goes far. A few collinear magnetic orders are tried wherever a moment survives, and the relaxation keeps the starting symmetry unless such an order lowers it. All this is at 0 K, for perfectly ordered crystals, without zero-point energy, spin–orbit coupling, a Hubbard U or long-range dispersion forces.", "caveats": ["Spin–orbit coupling, which is left out, may narrow this gap. In our tests on 257 tellurides, pooled over methods from PBE and r²SCAN to hybrids and G₀W₀, it took 0.2 eV off the gap in the median, and up to 0.6."]}, "values": {"volume_Å3_per_atom": 40.36, "density_g_per_cm3": 5.06, "formation_energy_eV_per_atom": -1.142, "band_gap_eV": 0.94, "least_direct_gap_eV": 0.94, "magnetic_order": "antiferromagnetic", "net_spin_moment_μB_per_formula_unit": 0.0, "largest_atomic_spin_moment_μB": 6.9}, "structure": {"cell": {"a": 4.534, "b": 17.808, "c": 11.999}, "sites": [["Cs", "4c", 0, 0.2511, 0.25], ["Gd", "4a", 0, 0, 0], ["Zn", "4c", 0, 0.5337, 0.25], ["Te", "4c", 0, 0.9409, 0.25], ["Te", "8f", 0, 0.3848, 0.5625]], "relaxed_in": "revPBE", "starting_structure": "a measured one from the Crystallography Open Database", "before_relaxation": {"space_group": "Cmcm", "cell": {"a": 4.416, "b": 16.715, "c": 11.699}, "sites": [["Cs", "4c", 0, 0.2562, 0.25], ["Gd", "4a", 0, 0, 0], ["Zn", "4c", 0, 0.54, 0.25], ["Te", "4c", 0, 0.9411, 0.25], ["Te", "8f", 0, 0.3762, 0.5584]]}}, "measured": ["Measured at 153 K: a = 4.416 Å, b = 16.715 Å and c = 11.699 Å (Yao et al., Inorganic Chemistry, 2004; COD 4312032). The relaxed volume is 12.2% larger. In the measured cell, the relaxed fractional coordinates put every atom within 0.16 Å of its measured place."], "notes_on_the_results": {"notes": ["Relaxed CsGdZnTe₃: space group Cmcm, 12 atoms in the primitive cell, 40.36 Å³ per atom, 5.06 g/cm³", "Neighbours: Cs has 8 Te (4 at 4.01, 2 at 4.07 and 2 at 4.44 Å). Gd has 6 Te (4 at 3.15 and 2 at 3.18 Å) [GdTe₆ octahedron]. Zn has 4 Te (2 at 2.68 and 2 at 2.81 Å) [ZnTe₄ tetrahedron, angles 108 to 114°]. Te1 has 2 Zn at 2.81 Å (108° apart), 2 Gd at 3.18 Å and 2 Cs at 4.07 Å. Te2 has 1 Zn at 2.68 Å, 2 Gd at 3.15 Å and 3 Cs (2 at 4.01 and 1 at 4.44 Å). The shortest Gd–Zn distance is 3.81 Å.", "Formation energy: −1.142 eV per atom, from bcc Cs (space group Im-3m), ferromagnetic hcp Gd (space group P6_3/mmc), hcp Zn (space group P6_3/mmc) and trigonal Te (space group P3_121).", "Magnetism: antiferromagnetic, with no net moment. Spins are opposed in all of the Gd–Gd pairs at 4.53 Å and in all at 6.00 Å. The spins form alternating (112) layers, 3.5 Å apart. The pairs that Te bridges at over 140° are Gd–Te–Gd at 6.00 Å (141°), all opposed. The moments within atomic spheres, whose radii are about 0.4 of each atom's shortest bond and so grow with it, are Gd ±6.90 μB.", "This is the lowest state found from nine collinear starts. On the structure relaxed from parallel spins, rougher runs with fewer k-points give the states these energies in meV per Gd, by the share of Gd–Gd pairs that are opposed: this order (all at 4.53 Å, all at 6.00 Å and half at 9.19 Å), −5.2; all at 4.53 Å, half at 6.00 Å and half at 9.19 Å, −4.5; all at 4.53 Å, none at 6.00 Å and half at 9.19 Å, −3.9; none at 4.53 Å, all at 6.00 Å and all at 9.19 Å, −1.6; parallel, 0. With the full k-points, and relaxed only where that promised a gain, this state lies 4.7 meV per Gd below parallel spins. This order promised next to none, so its structure is the one to which the parallel start relaxed. The list leaves out further states, from −1.6 up.", "Band gap (revPBE): 0.94 eV, direct. That is in the zone of the magnetic cell, which is twice as large as the crystal's primitive cell and folds its bands. Spin–orbit coupling, which is left out, may narrow this gap. In our tests on 257 tellurides, pooled over methods from PBE and r²SCAN to hybrids and G₀W₀, it took 0.2 eV off the gap in the median, and up to 0.6."]}, "run_times": {"this_calculation": ["revPBE single point, 9 runs (spin-polarised): from 28 s (12 atoms, 24 k-points) to 72 s (24 atoms, 24 k-points, light settings) on 4 vCPUs (Intel Xeon), summing to 8.0 min.", "revPBE single point, 3 runs (24 atoms, 24 k-points, spin-polarised, light settings): 8 to 18 s each on 16 vCPUs, summing to 39 s.", "revPBE relaxation, 3 runs (spin-polarised): from 10 s (12 atoms, 96 k-points, 2 steps) to 61 s (24 atoms, 48 k-points, 2 steps) on 16 vCPUs, summing to 92 s.", "revPBE single point with band energies, 2 runs (24 atoms, 48 k-points, spin-polarised): 54 s (bands at 28 k-points) and 1.7 min (bands at 80 k-points) on 16 vCPUs.", "Together these used 1.8 vCPU-hours."]}}